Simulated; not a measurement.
{"step": "tmm* → CH2CCH2* + CH2*", "abbreviations": {"tmm": "trimethylenemethane, C4H6"}, "face": "Cu(111)", "about": "Part of a network of reactions for the thermal atomic layer deposition of Cu on itself. The slab was cut from the crystal at rev-vdW-DF2's lattice (a = 3.608 Å), and is 6.2 Å thick, with its lowest 50% of atoms held. In rev-vdW-DF2's tests of this slab with Cl, CO and an adatom, a finer k-mesh than the energies' moved an energy of adsorption by up to 0.02 eV (1.4%), a wider cell (where the site was the same) by 0.03 eV (2.2%), and more held layers by 0.04 eV (3.0%), where the percentages are of those energies' mean size.", "method": "Plane-wave PAW DFT in our DFT code. rev-vdW-DF2 made the structures and vibrations, from starts that learned potentials proposed, and r²SCAN+rVV10, optB88-vdW and RPBE are single points on those structures. optB88-vdW is close kin to rev-vdW-DF2, so their agreement shows little, and RPBE has no dispersion, so it binds large fragments too weakly. A star marks what is adsorbed. Each fragment is alone in its cell on a clean face, where a film that grows is crowded and rough. Energies are electronic, with no zero-point energy unless they say so. The slab is Cu64, with its lowest 32 atoms held, in a cell of 0.90 nm² by 22.5 Å, with a dipole correction. Its k-mesh is 2×2 shifted for structures and 4×4 shifted for energies, which are extrapolated from a Gaussian smearing of 0.2 eV. Each energy had a search for lower electronic states. rev-vdW-DF2's also tested for a magnet, and the other methods have spin only where it found one. Wavenumbers are with the slab held still, so by the reduced mass the stretch of a bond to one of its atoms is too low, by up to about half where that atom is much the lighter. Reactants and products are each at their lowest found, and apart, from runs that aren't among those timed here. Atoms count as bonded within 1.22 times the sum of their covalent radii plus 0.1 Å, and hollows of different stacking aren't told apart.", "search": "The learned potential PET-MAD began 18 scans and 40 guesses with the bonds half made, and refined the lowest, which it also tried at 24 other places. Another learned potential climbed from 32 copies of the lowest tops. DFT tried 3 of the lowest paths, and a lower one may exist. Moves between sites and conformers are taken to be faster than the step. One calculator jumped between all these structures, which is the likely cause of any warning on its trajectory's energy.", "known_errors": ["Against 15 barriers of small molecules on Ru, Rh, Ir and NiAl, derived from measurements (three are those of functionals that match molecular beams, one of them RPBE), the mean absolute error was 0.41 eV (46% of the mean size) in rev-vdW-DF2, 0.50 (55%) in r²SCAN+rVV10, 0.35 (39%) in optB88-vdW and 0.16 (18%) in RPBE. On average rev-vdW-DF2 put the 7 from the gas 0.56 eV (77%) too low, the 5 splittings on the surface 0.29 eV (31%) too low and the 3 recombinations 0.28 eV (22%) too high. In rev-vdW-DF2, 29 differences between them of over 0.2 eV (0.87 on average) were 58% off, and 86% had the right sign. So rev-vdW-DF2 missed our pass mark (0.2 eV and 25%, with differences under 50% off and 85% right in sign). RPBE met it. Trends between faces are barely tested. No measured case had a halogen, a precursor or a large ligand, or was on Mo or a silicide.", "A random 162 steps were searched again on PET-MAD alone, about three times as hard and from another seed. In rev-vdW-DF2 its top was over 0.1 eV lower (about 14% of a typical barrier) in 24, and that much higher in 11. Only 10 of the lower ones were converged saddles that lead to the products, and those were at most 0.5 eV lower.", "As a test of the program alone, VASP made r²SCAN+rVV10 single points on the same structures for 1099 steps of smaller fragments without spin. Its barriers differed from our DFT code's by a mean 0.004 eV (0.6% of their mean size), and by at most 0.03."], "outcome": "The top is a saddle that was converged on DFT's forces, with a negative curvature along its mode. DFT relaxations from its two sides gave the structures before and after it. Those could stop at 0.05 eV/Å, so either may be a shelf and no true minimum.", "top_above_the_reactants_eV": {"rev-vdW-DF2": 2.02, "r²SCAN+rVV10": 1.95, "optB88-vdW": 2.1, "RPBE": 2.14, "range": "0.19 eV, 9% of their mean size (0.15 eV without RPBE)"}, "reaction_energy_eV": {"rev-vdW-DF2": 1.87, "r²SCAN+rVV10": 1.76, "optB88-vdW": 1.94, "RPBE": 1.92, "range": "0.18 eV, 10% of their mean size (0.18 eV without RPBE)", "signs": "agree"}, "rates": {"about": "By transition-state theory, at kT/h over the highest in free energy of the top and the two sides, with no tunnelling, diffusion or count of equivalent paths. Where two fragments meet, a constant is per site, and is to be multiplied by both coverages. The adsorbate's atoms vibrate harmonically on a rigid slab, with imaginary modes and those under 50 cm⁻¹ raised to that, which understates the entropy of what is loosely bound.", "°C": [200, 300, 400], "forward": {"rev-vdW-DF2_zero_point_change_to_the_top_eV": -0.15, "rev-vdW-DF2_prefactor_over_the_top_at_300_°C_per_s": "3.2e+12", "log10_rate_constant_per_s": {"rev-vdW-DF2": [-7.5, -3.9, -1.4], "r²SCAN+rVV10": [-6.7, -3.3, -0.9], "optB88-vdW": [-8.4, -4.6, -2.0], "RPBE": [-8.7, -4.9, -2.3], "range": [2.0, 1.6, 1.4], "range_without_RPBE": [1.7, 1.3, 1.1]}}, "backward": {"rev-vdW-DF2_zero_point_change_to_the_top_eV": 0.03, "rev-vdW-DF2_prefactor_over_the_top_at_300_°C_per_s": "1.0e+12", "log10_rate_constant_per_s": {"rev-vdW-DF2": [10.1, 10.4, 10.7], "r²SCAN+rVV10": [9.7, 10.1, 10.3], "optB88-vdW": [10.0, 10.3, 10.5], "RPBE": [9.4, 9.8, 10.1], "range": [0.7, 0.6, 0.6], "range_without_RPBE": [0.4, 0.3, 0.4]}}}, "in_rev-vdW-DF2": {"apart": {"tmm*": "C to 1 Cu (×3)", "CH2*": "C to 3 Cu", "CH2CCH2*": "C to 1 Cu (×2); C to 2 Cu"}, "along_the_path": {"before": {"eV_against_the_top_on_the_structures_mesh": -2.04, "parting_C1–C4_Å": 1.44, "bonded": "C to 1 Cu (×3)"}, "top": {"eV_against_the_top_on_the_structures_mesh": 0.0, "parting_C1–C4_Å": 2.56, "bonded": "C to 3 Cu; C to 2 Cu; C to 1 Cu (×2)"}, "after": {"eV_against_the_top_on_the_structures_mesh": 0.0, "parting_C1–C4_Å": 2.69, "bonded": "C to 3 Cu; C to 2 Cu; C to 1 Cu (×2)"}}, "at_the_top": {"bonds_to_the_slab_Å": {"C1–Cu(s)": [1.96, 2.02, 2.18], "C4–Cu(s)": [1.99, 2.22], "C5–Cu(s)": [2.04], "C8–Cu(s)": [2.17]}, "own_bonds_Å": {"C4–C5": 1.44, "C4–C8": 1.4}, "bader_charge_e": -0.79, "bader_charges_e": {"C1": -0.46, "C4": -0.23, "C5": -0.17, "C8": -0.14}, "work_function_eV": {"clean": 5.02, "with_it": 4.39}, "d_band_centre_of_the_bonded_atoms_when_clean_eV": -2.44, "largest_move_of_a_slab_atom_Å": 0.25, "wavenumbers_cm-1": "87 125 154 223 231 291 350 379 405 472 474 538 585 673 786 800 856 937 962 1107 1304 1316 1409 1427 2919 2963 2966 2968 3040 3048", "structure_Å": "C1 0.00 0.00 1.52; H2 0.67 0.66 2.11; H3 -0.47 -0.67 2.26; C4 -1.42 2.12 1.75; C5 -0.35 3.04 2.01; H6 0.60 2.63 2.36; H7 -0.62 3.97 2.52; C8 -2.75 2.33 2.16; H9 -2.97 3.13 2.88; H10 -3.46 1.50 2.15; Cu(s) -1.24 0.83 0.25; Cu(s) 0.08 -1.39 0.06; Cu(s) 1.37 0.78 0.02; Cu(s) -2.60 3.05 0.12; Cu(s) 0.09 3.14 0.02"}}, "doubts": ["Some of these results are doubtful; see the notes after them."], "notes_on_the_results": {"doubts": ["On a rigid slab the saddle has no imaginary mode, so its lowest one is left out of the rates."]}, "run_times": ["a search for a fragment's poses with the learned potential PET-MAD (74 atoms): 736 s on 16 vCPUs (Intel Xeon).", "a search for a step's saddles with the learned potential PET-MAD (74 atoms): 806 s on 16 vCPUs (Intel Xeon).", "rev-vdW-DF2 search for a saddle and its ends in our DFT code, with the learned potential PET-MAD choosing the steps, 2 runs (74 atoms): 713 to 3,132 s each on 16 vCPUs (AMD EPYC, Intel Xeon).", "rev-vdW-DF2 relaxation of a slab in our DFT code (64 atoms): 33 s on 16 vCPUs (AMD EPYC).", "rev-vdW-DF2 single point on a slab in our DFT code, with a search for lower electronic states, 3 runs (64 to 74 atoms): 61 to 584 s each on 16 vCPUs (AMD EPYC, Intel Xeon).", "r²SCAN+rVV10 single point on a slab in our DFT code, with a search for lower electronic states, 2 runs (64 to 74 atoms): 156 to 196 s each on 16 vCPUs (AMD EPYC).", "optB88-vdW single point on a slab in our DFT code, with a search for lower electronic states, 2 runs (64 to 74 atoms): 51 to 185 s each on 16 vCPUs (AMD EPYC, Intel Xeon).", "RPBE single point on a slab in our DFT code, with a search for lower electronic states, 2 runs (64 to 74 atoms): 42 to 107 s each on 16 vCPUs (AMD EPYC).", "searches for saddles and their ends with a learned potential, and not DFT (74 atoms): 20 s on one shared H100.", "rev-vdW-DF2 force constants of an adsorbate by finite differences in our DFT code, 2 runs (74 atoms): 337 to 2,105 s each on 16 vCPUs (AMD EPYC, Intel Xeon)."]}